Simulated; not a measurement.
{"formula": "TiTaNiAu", "space_group": "P4mm", "property": "electric field gradients and quadrupole couplings", "method": {"name": "r²SCAN", "program": "our DFT code", "known_error": "These runs use's own PAW data, which differ from the ground state's."}, "notes": ["The gradients are for atoms at rest. Vzz is the tensor's principal value of largest size. A coupling is the size of eQVzz/h, for the isotope's tabulated quadrupole moment Q (Stone, IAEA, INDC(NDS)-0833, 2021).", "Spin–orbit coupling is left out, which can move the gradients at and beside Ta and Au. In our tests it moved some heavy elements' by next to nothing, and Bi's in Bi₂Se₃ by over half."], "caution": "Some of these results are doubtful; see the notes after them.", "values": {"sites": {"Ti": {"Vzz_1e21_V_per_m2": 1.49, "asymmetry": 0.0, "isotope": "49Ti", "quadrupole_coupling_size_MHz": 8.87, "highest_NQR_line_MHz": 1.9}, "Ta": {"Vzz_1e21_V_per_m2": 15.3, "asymmetry": 0.0, "isotope": "181Ta", "quadrupole_coupling_size_MHz": 1174, "highest_NQR_line_MHz": 252}, "Ni": {"Vzz_1e21_V_per_m2": -3.82, "asymmetry": 0.0, "isotope": "61Ni", "quadrupole_coupling_size_MHz": 15.0, "highest_NQR_line_MHz": 7.48}, "Au": {"Vzz_1e21_V_per_m2": -16.9, "asymmetry": 0.0, "Vzz_axis": "along c (towards a neighbouring Ta)", "isotope": "197Au", "quadrupole_coupling_size_MHz": 223, "highest_NQR_line_MHz": 112}}}, "structure": {"cell": {"a": 3.193, "c": 6.052}, "sites": [["Ti", "1a", 0, 0, 0], ["Ta", "1b", 0.5, 0.5, 0.2871], ["Ni", "1a", 0, 0, 0.4949], ["Au", "1b", 0.5, 0.5, 0.7523]], "relaxed_in": "r²SCAN", "starting_structure": "a calculated one from the Alexandria database"}, "ground_state": {"method": "r²SCAN", "program": "our DFT code", "energy_above_hull_meV_per_atom": 54, "magnetic_order": "none"}, "notes_on_the_results": {"notes": ["By Löwdin's projections in our DFT code, Au's d orbitals hold 9.55 electrons, and dxy + dx²−y² − (dxz + dyz)/2 − dz² is +0.06, with z along the axis of Vzz. These counts move charge from anions to cations, so they compare only between sites with like neighbours, and to about 0.03 electron. A positive imbalance makes Vzz more positive, but uneven p orbitals, which aren't counted, often outweigh it.", "The gradient at Au is less sure than the known error says. Those of linear gold(I) were 11 to 38% too small, and those of square-planar gold(III) up to 1.9 mm/s off, most of all where the measured one is near zero.", "The gradient at Ni is less sure than the known error says. In our repeats of gradients over 0.3 × 10²¹ V/m² that passed our other checks, our DFT code's and VASP's sizes differed by over a quarter at 17 of 48 sites of Ni, against 4% of the sites of most other elements.", "At Ti, Ta and Ni, a coarser mesh of k-points may change the gradient by up to a quarter, or by 0.04 × 10²¹ V/m² where it is small."]}, "run_times": {"this_property": ["Our DFT code, r²SCAN single point with electric field gradients (4 atoms, 16,250 k-points): 4.3 min on 4 vCPUs (Intel Xeon).", "Our DFT code, r²SCAN single point with electric field gradients on a coarser k-mesh as a check (4 atoms, 6,084 k-points): 52 s on 4 vCPUs (Intel Xeon).", "Our DFT code, r²SCAN single point (4 atoms, 3,388 k-points): 36 s on 4 vCPUs (AMD EPYC).", "Together these used 23 vCPU-minutes."]}}